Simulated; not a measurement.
{"formula": "KPrS2", "space_group": "R-3m", "property": "surface energy and band edges", "of": {"face": "(1 0 -1 1)", "termination": "half a plane of K, with S at 0.85 Å beneath it as cut"}, "method": {"name": "r²SCAN+rVV10 on a slab, with HSE06 for the band edges that are marked so", "program": "our DFT code", "known_error": "In our tests on ten faces, ionisation energies were on average 0.4 eV off in HSE06 and 0.8 in r²SCAN, and up to 1.1 and 1.7 too low (MgO), and seven faces' affinities 0.3 and 0.4 eV off on average, and up to 0.9 and 1.2; the surface energy is untested."}, "notes": ["The band edges are the crystal's own, and leave out the face's states in the gap.", "The cut leaves half of one plane on each side, and a face that ends in a whole plane can have very different values.", "The cut breaks 9.6 K–S (3.21 Å) and 6.4 Pr–S (2.88 Å) bonds per nm², for the two new faces together.", "The band edges leave out the 4f levels of Pr, which may really lie in the gap and set the ionisation energy or the affinity.", "The slab is bare and stoichiometric. A learned potential (PET-OMat) chose its cut and starting positions, from which r²SCAN+rVV10 relaxed it, with its middle held. A reconstruction may have been missed.", "The remaining notes are on the crystal's structure and ground state.", "Pr is calculated as trivalent, with its 4f electrons held in the core, so their moment and levels are left out. Its PAW file is pslibrary's, regenerated with an added f projector that was set by agreement with VASP.", "The gap in r²SCAN+rVV10 is usually too narrow, but the 4f levels that are left out, above all Pr's and Tb's, can really lie inside a wide gap, and make the real one narrower still."], "caution": "The crystal's structure or ground state is in some doubt; see the notes after the results.", "structure": {"cell": {"a": 4.206, "c": 21.872}, "sites": [["K", "3a", 0, 0, 0], ["Pr", "3b", 0, 0, 0.5], ["S", "6c", 0, 0, 0.2375]], "relaxed_in": "r²SCAN+rVV10", "starting_structure": "a measured one from the Crystallography Open Database", "slab": {"atoms": 48, "thickness_A": 21.6, "surface_cell": {"a": 7.68, "b": 8.41, "gamma": 74.1}}}, "values": {"surface_energy_J_per_m2": 0.75, "ionisation_energy_eV": 4.89, "electron_affinity_eV": 2.37, "ionisation_energy_hse06_eV": 5.23, "electron_affinity_hse06_eV": 2.11, "gap_at_face_eV": 2.29, "filled_surface_states_above_valence_top_eV": 0.24, "tensile_surface_stress_averaged_over_directions_N_per_m": 0.2, "outer_atoms_move_out_from_slab_middle_A": {"K": -0.02}}, "ground_state": {"method": "r²SCAN+rVV10", "program": "our DFT code", "energy_above_hull_meV_per_atom": 0, "magnetic_order_without_4f_moments": "none"}, "notes_on_the_results": {"notes": ["The remaining notes are on the crystal's structure and ground state.", "Learned potentials relaxed some other structures of this formula and put them higher, and DFT didn't calculate them, so one may still be lower."]}, "run_times": {"this_property": ["The learned potential PET-OMat, first guess at the structure, which DFT may not use (4 atoms): 8 s on 4 vCPUs (AMD EPYC).", "The learned potential PET-OMat, screening and relaxations of candidate slabs, 3 runs (at most 128 atoms): from 32 s (1 face) to 2.4 min (13 faces) on 16 vCPUs, summing to 3.5 min.", "Our DFT code, r²SCAN+rVV10 relaxation in a fixed cell, 6 runs (cell with vacuum): from 11 s (20 atoms, 8 k-points, 4 steps) to 28 s (32 atoms, 6 k-points, 5 steps) on 16 vCPUs (AMD EPYC), summing to 1.9 min.", "Our DFT code, r²SCAN+rVV10 single point, 7 runs: from 8 s (4 atoms, 120 k-points) to 25 s (20 atoms, 15 k-points, cell with vacuum) on 4 vCPUs (AMD EPYC), summing to 1.7 min.", "Our DFT code, r²SCAN+rVV10 single point, 5 runs (cell with vacuum): from 10 s (32 atoms, 4 k-points) to 22 s (48 atoms, 9 k-points) on 16 vCPUs (AMD EPYC), summing to 71 s.", "Our DFT code, r²SCAN+rVV10 single point with band energies, 3 runs (cell with vacuum): from 16 s (24 atoms, 15 k-points, bands at 26 k-points) to 47 s (48 atoms, 9 k-points, bands at 20 k-points) on 16 vCPUs (AMD EPYC), summing to 93 s.", "Our DFT code, r²SCAN+rVV10 single point with band energies, 2 runs (4 atoms, bands at 1 k-point): 5 s (108 k-points) and 6 s (64 k-points) on 4 vCPUs (AMD EPYC).", "Our DFT code, HSE06 single point, 4 runs: from 14 s (4 atoms, 108 k-points) to 9.3 min (32 atoms, 4 k-points, cell with vacuum) on 16 vCPUs (AMD EPYC), summing to 13 min.", "Together these used 5.9 vCPU-hours.", "These runs were for 3 cuts of its faces together."]}}